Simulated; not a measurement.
{"formula": "ZnTeO3", "space_group": "Pbca", "property": "infrared spectrum", "method": {"name": "r²SCAN, from the harmonic vibrations at Γ and the Born charges", "program": "dft", "known_error": "In our tests of r²SCAN on 200 measured infrared and Raman lines of 41 crystals, half of the frequencies were within 1.6% and nine in ten within 7%, soft ones worst, but no intensity was compared with a measurement."}, "notes": ["By symmetry, the optical modes are 15Ag + 15B1g + 15B2g + 15B3g, seen in Raman spectra alone; 14B1u + 14B2u + 14B3u, seen in infrared spectra alone; and 15Au, seen in neither.", "Only a few kinds of bond are examined in naming a mode's motion, so it may also stretch others.", "The lines are at their harmonic, transverse frequencies. Stability away from Γ wasn't calculated. Intensities are areas, averaged over directions and for a mole of the formula as it's written. A relative one has the largest as 100, and is null where symmetry forbids the line. Brackets give the direction of the field that is absorbed. Only the main shares of the kinetic energy are given.", "The values leave out spin–orbit coupling.", "The remaining notes are on the crystal's structure and ground state.", "The gap in r²SCAN is typically 20 to 30% too narrow, by our tests."], "caution": "The crystal's structure or ground state is in some doubt; see the notes after the results.", "structure": {"cell": {"a": 6.343, "b": 12.316, "c": 7.375}, "sites": [["Zn", "8c", 0.1208, 0.09, 0.1099], ["Te", "8c", 0.0903, 0.1433, 0.5619], ["O", "8c", 0.0297, 0.5899, 0.1567], ["O", "8c", 0.1561, 0.5649, 0.5364], ["O", "8c", 0.1954, 0.2245, 0.9734]], "relaxed_in": "r²SCAN", "starting_structure": "a measured one from the Crystallography Open Database"}, "values": {"infrared_active_lines": 42, "strongest_line_cm-1": 643, "its_intensity_km_per_mol": 501, "total_intensity_km_per_mol": 2979, "highest_polar_longitudinal_frequency_cm-1": 783, "lines": [{"frequency_cm-1": 39, "symmetry": "B1u (∥ c)", "relative_intensity": 0, "raman_active": false, "kinetic_energy": "Te 61%, Zn 23%, O 15%"}, {"frequency_cm-1": 40, "symmetry": "Au", "relative_intensity": null, "raman_active": false, "kinetic_energy": "Zn 40%, Te 38%, O 22%"}, {"frequency_cm-1": 54, "symmetry": "B2g", "relative_intensity": null, "raman_active": true, "kinetic_energy": "Te 60%, O 21%, Zn 20%"}, {"frequency_cm-1": 56, "symmetry": "B2u (∥ b)", "relative_intensity": 2, "raman_active": false, "kinetic_energy": "Zn 51%, Te 38%"}, {"frequency_cm-1": 63, "symmetry": "B3g", "relative_intensity": null, "raman_active": true, "kinetic_energy": "Te 50%, O 37%"}, {"frequency_cm-1": 68, "symmetry": "Au", "relative_intensity": null, "raman_active": false, "kinetic_energy": "Te 60%, Zn 28%"}, {"frequency_cm-1": 80, "symmetry": "Ag", "relative_intensity": null, "raman_active": true, "kinetic_energy": "Te 50%, Zn 38%"}, {"frequency_cm-1": 82, "symmetry": "B1u (∥ c)", "relative_intensity": 0, "raman_active": false, "kinetic_energy": "Zn 53%, Te 39%"}, {"frequency_cm-1": 82, "symmetry": "B1g", "relative_intensity": null, "raman_active": true, "kinetic_energy": "O 62%, Zn 22%, Te 16%"}, {"frequency_cm-1": 88, "symmetry": "B3g", "relative_intensity": null, "raman_active": true, "kinetic_energy": "Te 54%, Zn 32%"}, {"frequency_cm-1": 93, "symmetry": "B2g", "relative_intensity": null, "raman_active": true, "kinetic_energy": "O 53%, Te 30%, Zn 18%"}, {"frequency_cm-1": 95, "symmetry": "B3u (∥ a)", "relative_intensity": 10, "raman_active": false, "kinetic_energy": "Zn 50%, Te 34%, O 16%"}, {"frequency_cm-1": 96, "symmetry": "Ag", "relative_intensity": null, "raman_active": true, "kinetic_energy": "Te 67%, O 21%"}, {"frequency_cm-1": 97, "symmetry": "B1g", "relative_intensity": null, "raman_active": true, "kinetic_energy": "Te 68%, O 18%"}, {"frequency_cm-1": 99, "symmetry": "B2u (∥ b)", "relative_intensity": 0, "raman_active": false, "kinetic_energy": "Te 47%, O 33%, Zn 19%"}, {"frequency_cm-1": 105, "symmetry": "B1g", "relative_intensity": null, "raman_active": true, "kinetic_energy": "Te 50%, Zn 43%"}, {"frequency_cm-1": 107, "symmetry": "B2g", "relative_intensity": null, "raman_active": true, "kinetic_energy": "Te 45%, Zn 32%, O 24%"}, {"frequency_cm-1": 112, "symmetry": "Au", "relative_intensity": null, "raman_active": false, "kinetic_energy": "Te 78%, O 17%"}, {"frequency_cm-1": 114, "symmetry": "Ag", "relative_intensity": null, "raman_active": true, "kinetic_energy": "Zn 47%, Te 39%"}, {"frequency_cm-1": 115, "symmetry": "B3g", "relative_intensity": null, "raman_active": true, "kinetic_energy": "Te 51%, Zn 29%, O 20%"}, {"frequency_cm-1": 116, "symmetry": "B3u (∥ a)", "relative_intensity": 4, "raman_active": false, "kinetic_energy": "Te 39%, O 37%, Zn 23%"}, {"frequency_cm-1": 121, "symmetry": "B2u (∥ b)", "relative_intensity": 8, "raman_active": false, "kinetic_energy": "O 50%, Zn 46%"}, {"frequency_cm-1": 124, "symmetry": "B2g", "relative_intensity": null, "raman_active": true, "kinetic_energy": "Zn 37%, Te 33%, O 31%"}, {"frequency_cm-1": 126, "symmetry": "B3u (∥ a)", "relative_intensity": 5, "raman_active": false, "kinetic_energy": "Te 65%, Zn 19%, O 15%"}, {"frequency_cm-1": 127, "symmetry": "B3g", "relative_intensity": null, "raman_active": true, "kinetic_energy": "Zn 59%, O 30%"}, {"frequency_cm-1": 129, "symmetry": "B1g", "relative_intensity": null, "raman_active": true, "kinetic_energy": "Zn 51%, Te 27%, O 22%"}, {"frequency_cm-1": 130, "symmetry": "B1u (∥ c)", "relative_intensity": 0, "raman_active": false, "kinetic_energy": "Te 42%, Zn 34%, O 24%"}, {"frequency_cm-1": 137, "symmetry": "B2u (∥ b)", "relative_intensity": 2, "raman_active": false, "kinetic_energy": "O 59%, Te 33%"}, {"frequency_cm-1": 137, "symmetry": "B2g", "relative_intensity": null, "raman_active": true, "kinetic_energy": "Zn 41%, Te 39%, O 19%"}, {"frequency_cm-1": 138, "symmetry": "Ag", "relative_intensity": null, "raman_active": true, "kinetic_energy": "Zn 43%, O 32%, Te 25%"}, {"frequency_cm-1": 140, "symmetry": "B1u (∥ c)", "relative_intensity": 1, "raman_active": false, "kinetic_energy": "O 93%"}, {"frequency_cm-1": 145, "symmetry": "B2u (∥ b)", "relative_intensity": 1, "raman_active": false, "kinetic_energy": "Te 45%, Zn 35%, O 20%"}, {"frequency_cm-1": 148, "symmetry": "Au", "relative_intensity": null, "raman_active": false, "kinetic_energy": "Zn 62%, Te 19%, O 19%"}, {"frequency_cm-1": 149, "symmetry": "B3g", "relative_intensity": null, "raman_active": true, "kinetic_energy": "Zn 48%, Te 32%, O 20%"}, {"frequency_cm-1": 151, "symmetry": "Au", "relative_intensity": null, "raman_active": false, "kinetic_energy": "O 52%, Zn 36%"}, {"frequency_cm-1": 153, "symmetry": "B3u (∥ a)", "relative_intensity": 2, "raman_active": false, "kinetic_energy": "Zn 54%, O 31%, Te 15%"}, {"frequency_cm-1": 154, "symmetry": "B1g", "relative_intensity": null, "raman_active": true, "kinetic_energy": "Te 68%, Zn 22%"}, {"frequency_cm-1": 158, "symmetry": "B1g", "relative_intensity": null, "raman_active": true, "kinetic_energy": "O 47%, Zn 42%"}, {"frequency_cm-1": 159, "symmetry": "Ag", "relative_intensity": null, "raman_active": true, "kinetic_energy": "Zn 52%, O 25%, Te 23%"}, {"frequency_cm-1": 178, "symmetry": "Au", "relative_intensity": null, "raman_active": false, "kinetic_energy": "Zn 70%, Te 15%"}, {"frequency_cm-1": 187, "symmetry": "B3u (∥ a)", "relative_intensity": 10, "raman_active": false, "kinetic_energy": "Zn 67%, Te 22%"}, {"frequency_cm-1": 187, "symmetry": "B2g", "relative_intensity": null, "raman_active": true, "kinetic_energy": "Zn 43%, O 35%, Te 22%"}, {"frequency_cm-1": 193, "symmetry": "B1u (∥ c)", "relative_intensity": 4, "raman_active": false, "kinetic_energy": "Zn 57%, O 25%, Te 17%"}, {"frequency_cm-1": 201, "symmetry": "B1u (∥ c)", "relative_intensity": 5, "raman_active": false, "kinetic_energy": "Zn 56%, Te 22%, O 22%"}, {"frequency_cm-1": 202, "symmetry": "Ag", "relative_intensity": null, "raman_active": true, "kinetic_energy": "Zn 45%, O 29%, Te 26%"}, {"frequency_cm-1": 203, "symmetry": "B2u (∥ b)", "relative_intensity": 3, "raman_active": false, "kinetic_energy": "Zn 59%, Te 31%"}, {"frequency_cm-1": 211, "symmetry": "B3g", "relative_intensity": null, "raman_active": true, "kinetic_energy": "O 79%, Te 18%"}, {"frequency_cm-1": 219, "symmetry": "B2g", "relative_intensity": null, "raman_active": true, "kinetic_energy": "Zn 69%, O 19%"}, {"frequency_cm-1": 220, "symmetry": "Au", "relative_intensity": null, "raman_active": false, "kinetic_energy": "O 82%"}, {"frequency_cm-1": 221, "symmetry": "Ag", "relative_intensity": null, "raman_active": true, "kinetic_energy": "O 97%"}, {"frequency_cm-1": 222, "symmetry": "B3g", "relative_intensity": null, "raman_active": true, "kinetic_energy": "Zn 61%, O 21%, Te 18%"}, {"frequency_cm-1": 227, "symmetry": "B1g", "relative_intensity": null, "raman_active": true, "kinetic_energy": "Zn 71%, O 22%"}, {"frequency_cm-1": 228, "symmetry": "B3u (∥ a)", "relative_intensity": 20, "raman_active": false, "kinetic_energy": "O 89%"}, {"frequency_cm-1": 237, "symmetry": "B3g", "relative_intensity": null, "raman_active": true, "kinetic_energy": "O 66%, Te 20%"}, {"frequency_cm-1": 238, "symmetry": "B3u (∥ a)", "relative_intensity": 2, "raman_active": false, "kinetic_energy": "O 49%, Zn 30%, Te 21%"}, {"frequency_cm-1": 243, "symmetry": "Au", "relative_intensity": null, "raman_active": false, "kinetic_energy": "O 63%, Te 19%, Zn 19%"}, {"frequency_cm-1": 243, "symmetry": "Ag", "relative_intensity": null, "raman_active": true, "kinetic_energy": "O 42%, Zn 36%, Te 22%"}, {"frequency_cm-1": 250, "symmetry": "B1g", "relative_intensity": null, "raman_active": true, "kinetic_energy": "O 77%"}, {"frequency_cm-1": 256, "symmetry": "B1u (∥ c)", "relative_intensity": 3, "raman_active": false, "kinetic_energy": "O 64%, Te 21%"}, {"frequency_cm-1": 263, "symmetry": "B2u (∥ b)", "relative_intensity": 20, "raman_active": false, "kinetic_energy": "O 71%, Zn 21%"}, {"frequency_cm-1": 269, "symmetry": "Au", "relative_intensity": null, "raman_active": false, "kinetic_energy": "O 87%"}, {"frequency_cm-1": 278, "symmetry": "B2g", "relative_intensity": null, "raman_active": true, "kinetic_energy": "O 58%, Te 21%, Zn 21%"}, {"frequency_cm-1": 289, "symmetry": "Ag", "relative_intensity": null, "raman_active": true, "kinetic_energy": "O 84%"}, {"frequency_cm-1": 301, "symmetry": "B2u (∥ b)", "relative_intensity": 31, "raman_active": false, "kinetic_energy": "O 85%"}, {"frequency_cm-1": 302, "symmetry": "B1u (∥ c)", "relative_intensity": 13, "raman_active": false, "kinetic_energy": "O 89%"}, {"frequency_cm-1": 304, "symmetry": "B3g", "relative_intensity": null, "raman_active": true, "kinetic_energy": "O 74%"}, {"frequency_cm-1": 308, "symmetry": "B3u (∥ a)", "relative_intensity": 1, "raman_active": false, "kinetic_energy": "O 91%"}, {"frequency_cm-1": 309, "symmetry": "B2g", "relative_intensity": null, "raman_active": true, "kinetic_energy": "O 90%"}, {"frequency_cm-1": 317, "symmetry": "B1g", "relative_intensity": null, "raman_active": true, "kinetic_energy": "O 84%"}, {"frequency_cm-1": 342, "symmetry": "B3u (∥ a)", "relative_intensity": 0, "raman_active": false, "kinetic_energy": "O 93%", "motion": "stretches Zn–O"}, {"frequency_cm-1": 348, "symmetry": "Ag", "relative_intensity": null, "raman_active": true, "kinetic_energy": "O 91%", "motion": "stretches Zn–O"}, {"frequency_cm-1": 348, "symmetry": "B2g", "relative_intensity": null, "raman_active": true, "kinetic_energy": "O 88%"}, {"frequency_cm-1": 351, "symmetry": "Au", "relative_intensity": null, "raman_active": false, "kinetic_energy": "O 78%, Zn 19%", "motion": "stretches Zn–O"}, {"frequency_cm-1": 364, "symmetry": "B1u (∥ c)", "relative_intensity": 6, "raman_active": false, "kinetic_energy": "O 80%", "motion": "stretches Zn–O"}, {"frequency_cm-1": 366, "symmetry": "B1g", "relative_intensity": null, "raman_active": true, "kinetic_energy": "O 96%"}, {"frequency_cm-1": 370, "symmetry": "B3g", "relative_intensity": null, "raman_active": true, "kinetic_energy": "O 76%, Zn 18%", "motion": "stretches Zn–O"}, {"frequency_cm-1": 382, "symmetry": "B2u (∥ b)", "relative_intensity": 1, "raman_active": false, "kinetic_energy": "O 79%", "motion": "stretches Zn–O"}, {"frequency_cm-1": 392, "symmetry": "B1g", "relative_intensity": null, "raman_active": true, "kinetic_energy": "O 86%", "motion": "stretches Zn–O"}, {"frequency_cm-1": 394, "symmetry": "Ag", "relative_intensity": null, "raman_active": true, "kinetic_energy": "O 84%", "motion": "stretches Zn–O"}, {"frequency_cm-1": 399, "symmetry": "B3g", "relative_intensity": null, "raman_active": true, "kinetic_energy": "O 92%", "motion": "stretches Zn–O"}, {"frequency_cm-1": 415, "symmetry": "B2g", "relative_intensity": null, "raman_active": true, "kinetic_energy": "O 96%", "motion": "stretches Zn–O"}, {"frequency_cm-1": 420, "symmetry": "B2u (∥ b)", "relative_intensity": 2, "raman_active": false, "kinetic_energy": "O 96%", "motion": "stretches Zn–O"}, {"frequency_cm-1": 428, "symmetry": "B3u (∥ a)", "relative_intensity": 42, "raman_active": false, "kinetic_energy": "O 87%", "motion": "stretches Zn–O"}, {"frequency_cm-1": 449, "symmetry": "B1u (∥ c)", "relative_intensity": 26, "raman_active": false, "kinetic_energy": "O 88%", "motion": "stretches Zn–O"}, {"frequency_cm-1": 452, "symmetry": "Au", "relative_intensity": null, "raman_active": false, "kinetic_energy": "O 85%", "motion": "stretches Zn–O"}, {"frequency_cm-1": 460, "symmetry": "Ag", "relative_intensity": null, "raman_active": true, "kinetic_energy": "O 91%", "motion": "stretches Zn–O"}, {"frequency_cm-1": 474, "symmetry": "B2u (∥ b)", "relative_intensity": 30, "raman_active": false, "kinetic_energy": "O 90%", "motion": "stretches Zn–O"}, {"frequency_cm-1": 475, "symmetry": "Au", "relative_intensity": null, "raman_active": false, "kinetic_energy": "O 96%", "motion": "stretches Zn–O"}, {"frequency_cm-1": 476, "symmetry": "B3u (∥ a)", "relative_intensity": 31, "raman_active": false, "kinetic_energy": "O 87%", "motion": "stretches Zn–O"}, {"frequency_cm-1": 484, "symmetry": "B3g", "relative_intensity": null, "raman_active": true, "kinetic_energy": "O 94%", "motion": "stretches Zn–O"}, {"frequency_cm-1": 486, "symmetry": "B1u (∥ c)", "relative_intensity": 3, "raman_active": false, "kinetic_energy": "O 96%", "motion": "stretches Zn–O"}, {"frequency_cm-1": 489, "symmetry": "B1g", "relative_intensity": null, "raman_active": true, "kinetic_energy": "O 92%", "motion": "stretches Zn–O"}, {"frequency_cm-1": 496, "symmetry": "B2g", "relative_intensity": null, "raman_active": true, "kinetic_energy": "O 91%", "motion": "stretches Zn–O"}, {"frequency_cm-1": 643, "symmetry": "B1u (∥ c)", "relative_intensity": 4, "raman_active": false, "kinetic_energy": "O 91%", "motion": "stretches Te–O"}, {"frequency_cm-1": 643, "symmetry": "B2u (∥ b)", "relative_intensity": 100, "raman_active": false, "kinetic_energy": "O 91%", "motion": "stretches Te–O"}, {"frequency_cm-1": 647, "symmetry": "Au", "relative_intensity": null, "raman_active": false, "kinetic_energy": "O 90%", "motion": "stretches Te–O"}, {"frequency_cm-1": 655, "symmetry": "B1u (∥ c)", "relative_intensity": 34, "raman_active": false, "kinetic_energy": "O 90%", "motion": "stretches Te–O"}, {"frequency_cm-1": 661, "symmetry": "B2g", "relative_intensity": null, "raman_active": true, "kinetic_energy": "O 90%", "motion": "stretches Te–O"}, {"frequency_cm-1": 665, "symmetry": "Ag", "relative_intensity": null, "raman_active": true, "kinetic_energy": "O 92%", "motion": "stretches Te–O"}, {"frequency_cm-1": 667, "symmetry": "B3u (∥ a)", "relative_intensity": 78, "raman_active": false, "kinetic_energy": "O 92%", "motion": "stretches Te–O"}, {"frequency_cm-1": 668, "symmetry": "B1g", "relative_intensity": null, "raman_active": true, "kinetic_energy": "O 91%", "motion": "stretches Te–O"}, {"frequency_cm-1": 669, "symmetry": "B3g", "relative_intensity": null, "raman_active": true, "kinetic_energy": "O 90%", "motion": "stretches Te–O"}, {"frequency_cm-1": 670, "symmetry": "Au", "relative_intensity": null, "raman_active": false, "kinetic_energy": "O 90%", "motion": "stretches Te–O"}, {"frequency_cm-1": 679, "symmetry": "Ag", "relative_intensity": null, "raman_active": true, "kinetic_energy": "O 90%", "motion": "stretches Te–O"}, {"frequency_cm-1": 681, "symmetry": "B3u (∥ a)", "relative_intensity": 0, "raman_active": false, "kinetic_energy": "O 89%", "motion": "stretches Te–O"}, {"frequency_cm-1": 685, "symmetry": "B2u (∥ b)", "relative_intensity": 45, "raman_active": false, "kinetic_energy": "O 91%", "motion": "stretches Te–O"}, {"frequency_cm-1": 693, "symmetry": "B3g", "relative_intensity": null, "raman_active": true, "kinetic_energy": "O 93%", "motion": "stretches Te–O"}, {"frequency_cm-1": 726, "symmetry": "B2g", "relative_intensity": null, "raman_active": true, "kinetic_energy": "O 93%", "motion": "stretches Te–O"}, {"frequency_cm-1": 727, "symmetry": "Au", "relative_intensity": null, "raman_active": false, "kinetic_energy": "O 93%", "motion": "stretches Te–O"}, {"frequency_cm-1": 736, "symmetry": "B3u (∥ a)", "relative_intensity": 15, "raman_active": false, "kinetic_energy": "O 92%", "motion": "stretches Te–O"}, {"frequency_cm-1": 741, "symmetry": "B1u (∥ c)", "relative_intensity": 19, "raman_active": false, "kinetic_energy": "O 94%", "motion": "stretches Te–O"}, {"frequency_cm-1": 756, "symmetry": "B2u (∥ b)", "relative_intensity": 8, "raman_active": false, "kinetic_energy": "O 93%", "motion": "stretches Te–O"}, {"frequency_cm-1": 772, "symmetry": "Ag", "relative_intensity": null, "raman_active": true, "kinetic_energy": "O 95%", "motion": "stretches Te–O"}, {"frequency_cm-1": 772, "symmetry": "B1g", "relative_intensity": null, "raman_active": true, "kinetic_energy": "O 94%", "motion": "stretches Te–O"}, {"frequency_cm-1": 772, "symmetry": "B3g", "relative_intensity": null, "raman_active": true, "kinetic_energy": "O 94%", "motion": "stretches Te–O and Zn–O"}, {"frequency_cm-1": 773, "symmetry": "B2g", "relative_intensity": null, "raman_active": true, "kinetic_energy": "O 94%", "motion": "stretches Te–O"}, {"frequency_cm-1": 784, "symmetry": "B1g", "relative_intensity": null, "raman_active": true, "kinetic_energy": "O 90%", "motion": "stretches Te–O"}]}, "ground_state": {"method": "r²SCAN", "program": "dft", "energy_above_hull_meV_per_atom": 0, "magnetic_order": "none"}, "notes_on_the_results": {"notes": ["The Born charges, as means over directions and each element's atoms, are 2.41 for Zn, 3.40 for Te and −1.94 for O. A line's dipole needn't follow from the mean Born charges, since their principal values run from 2.25 to 4.22 for Te and from −3.18 to −1.10 for O.", "The remaining notes are on the crystal's structure and ground state.", "Learned potentials relaxed some other structures of this formula and put them higher, and DFT didn't calculate them, so one may still be lower."]}, "run_times": {"this_property": ["r²SCAN DFPT Γ-point phonons, permittivity and Born charges with their ground state (40 atoms, 18 k-points, further k-points of its own for the field's response): 2.5 min on 16 vCPUs (AMD EPYC)."]}}